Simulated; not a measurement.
{"formula": "PbPtTiO6", "space_group": "P-31c", "property": "relaxed structure and formation energy", "method": {"name": "r²SCAN", "program": "our DFT code", "known_error": "On oxides and halides in our tests, it missed measured formation enthalpies by 0.07 eV per atom and volumes by 1% on average. Its competing phases and elements may have used any of our builds. Put on one zero, their energies agreed within 0.13 meV per atom in nine of ten, but about one magnetic run in fifty ended in another state."}, "notes": ["A learned potential took the relaxation's first steps, and DFT finished it. No distortion of lower symmetry was looked for, except any that an order of spins or orbitals brings, so the crystal may be unstable against one.", "The values with spin–orbit coupling rest on a further run, with no atom moved. All the others leave it out. In our tests on six compounds, our DFT code and VASP differed by 0.01 eV per atom on average in the coupling's effect on the formation energy.", "The hull is built from a list of measured and predicted phases of these elements, in the same method. Most of those were relaxed by a learned potential and then loosely by DFT, which in a few left the potential's cell as it was.", "In our tests the cohesive energies of 22 transition metals missed by 0.4 eV per atom on average, and a compound carries its elements' errors in proportion.", "Without spin–orbit coupling, which lowers free atoms of Tl, Pb, Bi and Po, the cohesive energy is too high.", "The formation energy is relative to fcc Pb, fcc Pt, ω-Ti (lower in r²SCAN than its usual form) and O₂ molecules.", "Our list of phases has no other structure of this formula, so none was compared."], "caution": "Some of these results are doubtful; see the notes after them.", "values": {"formation_energy_eV_per_atom": -1.613, "energy_above_hull_meV_per_atom": 66, "cohesive_energy_eV_per_atom": 4.97, "band_gap_eV": 0.65, "gap_is_direct": false, "least_direct_gap_eV": 0.72, "density_g_per_cm3": 8.54, "volume_Å3_per_atom": 11.79, "magnetic_order": "none", "formation_energy_with_spin_orbit_eV_per_atom": -1.594, "band_gap_with_spin_orbit_eV": 0.66, "least_direct_gap_with_spin_orbit_eV": 0.66, "dimensions_of_bonding": 3, "is_polar": false, "nearest_neighbours_Å": {"Ti–O": 1.96, "Pt–O": 2.0, "Pb–O": 2.21}, "neighbours": {"Pb": "6 O at 2.21 Å [PbO₆ octahedron]", "Pt": "6 O at 2.00 Å [PtO₆ octahedron, angles 83 to 93°]", "Ti": "6 O at 1.96 Å [TiO₆ octahedron, angles 85 to 92°]", "O": "1 Ti at 1.96 Å, 1 Pt at 2.00 Å and 1 Pb at 2.21 Å"}, "shortest_distances_of_other_pairs_Å": {"Pt–Ti": 2.95, "Pb–Pt": 3.77, "Pb–Ti": 3.77}, "lowest_mixture_of_other_formulas": [{"formula": "Pb3Pt4O14", "space_group": "R-3m", "share_of_atoms": 0.583, "formation_energy_eV_per_atom": -0.84, "structure_is_from": "our own calculations"}, {"formula": "TiO2", "space_group": "I4_1/amd", "share_of_atoms": 0.333, "formation_energy_eV_per_atom": -3.326, "structure_is_from": "the Materials Project"}, {"formula": "PbO2", "space_group": "P4_2/mnm", "share_of_atoms": 0.083, "formation_energy_eV_per_atom": -0.964, "structure_is_from": "the Materials Project"}], "energy_above_that_mixture_meV_per_atom": 66}, "structure": {"cell": {"a": 5.106, "c": 9.405}, "sites": [["Pb", "2b", 0, 0, 0], ["Pt", "2c", "1/3", "2/3", 0.25], ["Ti", "2d", "2/3", "1/3", 0.25], ["O", "12i", 0.0072, 0.3581, 0.6339]], "relaxed_in": "r²SCAN", "before_relaxation": {"source": "a calculated one from the Alexandria database", "space_group": "P-31c", "cell": {"a": 5.174, "c": 9.617}, "sites": [["Pb", "2b", 0, 0, 0], ["Pt", "2c", "1/3", "2/3", 0.25], ["Ti", "2d", "2/3", "1/3", 0.25], ["O", "12i", 0.0074, 0.3613, 0.635]]}}, "notes_on_the_results": {"notes": ["With a gap as narrow as this crystal's, r²SCAN can put the wrong valley lowest, as it does in Ge.", "Through its 6 O, Pb shares corners with 6 Pt and 6 Ti. Through its 6 O, Pt shares edges with 3 Ti, and corners with 6 Pb. Through its 6 O, Ti shares edges with 3 Pt, and corners with 6 Pb.", "The TiO₂ in the mixture lies 14 meV per atom below its usual form, which is in space group P4_2/mnm (COD 9001681).", "No moments survive from a start with parallel spins.", "The band gap is indirect, from a point near k = (0.5, −0.24, 0.45) to a point near k = (0.67, −0.33, 0.27). At their nearest, the two edges' k-points lie 0.24 Å⁻¹ apart. The least direct gap lies at a point near k = (0.67, −0.33, 0.31). Here k is in the reciprocal axes of the conventional cell.", "Spin–orbit coupling changes the gap by at most a third, and on average narrows the direct gaps by under a third of the least one, so the bands are taken not to be inverted by it.", "In our tests on compounds of Rh, Ir, Pd, Pt or Au with oxygen or a halogen, so narrow a gap in r²SCAN was typically 45 to 65% narrower than HSE06's, which may itself be too wide."]}, "run_times": {"relaxation_and_ground_state": ["The learned potential PET-MAD, first guess at the structure, which DFT may not use (18 atoms): 18 s on 4 vCPUs (AMD EPYC).", "Our DFT code, r²SCAN single point, 3 runs (18 atoms): from 10 s (75 k-points) to 21 s (256 k-points) on 4 vCPUs (Intel Xeon), summing to 47 s.", "Our DFT code, r²SCAN relaxation (18 atoms, 108 k-points, 6 steps): 10 s on 16 vCPUs (Intel Xeon).", "Our DFT code, r²SCAN single point with band energies (18 atoms, 144 k-points, bands at 74 k-points): 10 s on 16 vCPUs (Intel Xeon).", "Our DFT code, r²SCAN single point with band energies, 2 runs (18 atoms, 144 k-points): 11 s (bands at 26 k-points) and 19 s (bands at 19 k-points) on 4 vCPUs.", "Our DFT code, r²SCAN+SOC single point with band energies, 2 runs (18 atoms, 75 k-points): 10 s (with a search for the band edges over many further k-points) and 13 s (bands at 13 k-points) on 16 vCPUs (Intel Xeon).", "Together these used 18 vCPU-minutes."]}}